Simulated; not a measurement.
{"formula": "Ba5NiAu", "space_group": "C2/c", "property": "relaxed structure and formation energy", "method": {"name": "r²SCAN", "program": "dft", "known_error": "On alloys and other crystals with few anions or none in our tests, it missed measured formation enthalpies by 0.05 eV per atom and volumes by 1.5% on average. Its competing phases and elements may have used any of our builds. Put on one zero, their energies agreed within 0.13 meV per atom in nine of ten, but about one magnetic run in fifty ended in another state."}, "notes": ["A learned potential took the relaxation's first steps, and DFT finished it. No distortion of lower symmetry was looked for, except any that an order of spins or orbitals brings, so the crystal may be unstable against one.", "The values with spin–orbit coupling rest on a further run, with no atom moved and the spins started along c. All the others leave it out.", "The hull is built from a list of measured and predicted phases of these elements, in the same method. Most of those were relaxed by a learned potential and then loosely by DFT, which in a few left the potential's cell as it was.", "In our tests the cohesive energies of 22 transition metals missed by 0.4 eV per atom on average, and a compound carries its elements' errors in proportion.", "The states at the Fermi level are averaged over about 0.1 eV.", "A label such as Ba1 counts that element's sites, in the structure's order.", "The formation energy is relative to bcc Ba, ferromagnetic fcc Ni and fcc Au.", "Our list of phases has no other structure of this formula, so none was compared."], "caution": "Some of these results are doubtful; see the notes after them.", "values": {"formation_energy_eV_per_atom": -0.148, "energy_above_hull_meV_per_atom": 105, "cohesive_energy_eV_per_atom": 2.76, "band_gap_eV": 0.0, "states_at_fermi_level_per_eV_per_atom": 0.58, "unenhanced_sommerfeld_coefficient_mJ_per_K2_per_mol_of_atoms": 1.38, "density_g_per_cm3": 4.6, "volume_Å3_per_atom": 48.56, "magnetic_order": "ferromagnetic", "kind_of_order_is_decided_in_this_method": false, "net_moment_μB_per_formula_unit": 0.65, "formation_energy_with_spin_orbit_eV_per_atom": -0.146, "band_gap_with_spin_orbit_eV": 0.0, "states_at_fermi_level_with_spin_orbit_per_eV_per_atom": 0.61, "dimensions_of_bonding": 3, "is_polar": false, "nearest_neighbours_Å": {"Ba–Ni": 2.88, "Ba–Au": 3.17}, "neighbours": {"Ba1": "1 Au at 3.26 Å and 2 Ni at 3.45 Å", "Ba2": "1 Ni at 2.88 Å and 1 Au at 3.34 Å (Ni–Ba–Au 115°)", "Ba3": "1 Ni at 2.98 Å and 1 Au at 3.17 Å (Ni–Ba–Au 98°)", "Ni": "6 Ba (2 at 2.88, 2 at 2.98 and 2 at 3.45 Å) [octahedron, uneven bonds, angles 86 to 94°]", "Au": "5 Ba (2 at 3.17, 1 at 3.26 and 2 at 3.34 Å)"}, "energy_above_that_mixture_meV_per_atom": 105}, "structure": {"cell": {"a": 12.004, "b": 10.176, "c": 11.783, "beta": 109.15}, "sites": [["Ba", "4e", 0, 0.7344, 0.25], ["Ba", "8f", 0.1076, 0.3143, 0.1473], ["Ba", "8f", 0.1888, 0.0324, 0.5104], ["Ni", "4c", 0.25, 0.25, 0], ["Au", "4e", 0, 0.0547, 0.25]], "relaxed_in": "r²SCAN", "before_relaxation": {"source": "a calculated one from the Alexandria database", "space_group": "C2/c", "cell": {"a": 11.955, "b": 10.218, "c": 12.039, "beta": 110.34}, "sites": [["Ba", "4e", 0, 0.7399, 0.25], ["Ba", "8f", 0.1009, 0.3232, 0.1404], ["Ba", "8f", 0.188, 0.0344, 0.5164], ["Ni", "4c", 0.25, 0.25, 0], ["Au", "4e", 0, 0.0652, 0.25]]}}, "notes_on_the_results": {"notes": ["The magnetic order is undecided, since a rougher run with opposed spins, which are slight within the atomic spheres, ended near or below parallel spins and wasn't followed up. DFT often gives a metal weak moments that the real one lacks, so this one's may not be real."]}, "run_times": {"relaxation_and_ground_state": ["The learned potential PET-OMat, first guess at the structure, which DFT may not use (14 atoms): 13 s on 4 vCPUs (AMD EPYC).", "r²SCAN single point, 2 runs (14 atoms): 32 s (16 k-points, spin-polarised) and 53 s (48 k-points, light settings) on 4 vCPUs.", "r²SCAN single point, 7 runs (spin-polarised, light settings): from 20 s to 91 s (both of those: 14 atoms, 48 k-points) on 16 vCPUs, summing to 5.1 min.", "r²SCAN relaxation, 5 runs (14 atoms): from 19 s (147 k-points, 2 steps) to 93 s (147 k-points, spin-polarised, 2 steps) on 16 vCPUs, summing to 4.5 min.", "r²SCAN single point with band energies (14 atoms, 147 k-points, bands at 125 k-points, spin-polarised): 3.5 min on 16 vCPUs (Intel Xeon).", "r²SCAN single point with density of states (14 atoms, 45 k-points, 360-point k-mesh for the density of states, spin-polarised): 1.7 min on 16 vCPUs (Intel Xeon).", "r²SCAN+SOC single point with density of states (14 atoms, 45 k-points, 360-point k-mesh for the density of states): 5.2 min on 16 vCPUs (Intel Xeon).", "Together these used 5.4 vCPU-hours."]}}